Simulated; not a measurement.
{"formula": "Zn4P6ON12", "space_group": "I-43m", "property": "Raman spectrum", "method": {"name": "harmonic modes at Γ, from force constants, Born charges and Raman tensors by perturbation theory in r²SCAN, with Placzek's formula for a powder's areas at 532 nm and 300 K, off resonance", "program": "The DFT code, with our own scripts for the modes, their symmetries and their areas", "known_error": "In our tests on 40 insulators, half of 110 measured Raman lines were met within 1.4%, and nine in ten within 7%; the line of largest area was the one that is measured strongest in 8 of 10 crystals (whose spectra we took from memory), and no efficiency was set against a measured one."}, "notes": ["Strongest means of largest area. Widths aren't calculated, and a narrow line may stand taller.", "Only a few kinds of bond are examined in naming a mode's motion, so it may also stretch others.", "The remaining notes are on the crystal's structure and ground state.", "The gap in r²SCAN is typically 20 to 30% too narrow, by our tests."], "values": {"lines_allowed_by_symmetry": 18, "strongest_line_cm-1": 761, "strongest_line_percent_of_area": 57, "strongest_line_efficiency_1e-9_per_cm_per_sr": 96, "total_efficiency_1e-9_per_cm_per_sr": 170, "lines": [{"frequency_cm-1": 158, "symmetry": "T2", "area_percent_of_strongest": "<1", "kinetic_energy_and_motion": "Zn 94%"}, {"frequency_cm-1": 171, "symmetry": "E", "area_percent_of_strongest": 7, "kinetic_energy_and_motion": "Zn 98%"}, {"frequency_cm-1": 194, "symmetry": "T2", "area_percent_of_strongest": "<1", "kinetic_energy_and_motion": "Zn 54%, N 25%, P 21%"}, {"frequency_cm-1": 222, "symmetry": "A1", "area_percent_of_strongest": 29, "kinetic_energy_and_motion": "Zn 97%"}, {"frequency_cm-1": 297, "symmetry": "T2", "area_percent_of_strongest": 2, "kinetic_energy_and_motion": "N 84%"}, {"frequency_cm-1": 381, "symmetry": "T2", "area_percent_of_strongest": 6, "kinetic_energy_and_motion": "O 94%"}, {"frequency_cm-1": 402, "symmetry": "E", "area_percent_of_strongest": 2, "kinetic_energy_and_motion": "N 77%, P 22%"}, {"frequency_cm-1": 437, "symmetry": "A1", "area_percent_of_strongest": "<1", "kinetic_energy_and_motion": "N 98%"}, {"frequency_cm-1": 445, "symmetry": "T2", "area_percent_of_strongest": 16, "kinetic_energy_and_motion": "N 87%"}, {"frequency_cm-1": 570, "symmetry": "T2", "area_percent_of_strongest": 3, "kinetic_energy_and_motion": "P 53%, N 46%"}, {"frequency_cm-1": 582, "symmetry": "T2", "area_percent_of_strongest": 2, "kinetic_energy_and_motion": "P 55%, N 43%"}, {"frequency_cm-1": 661, "symmetry": "E", "area_percent_of_strongest": "<1", "kinetic_energy_and_motion": "N 55%, P 44%"}, {"frequency_cm-1": 761, "symmetry": "A1", "area_percent_of_strongest": 100, "kinetic_energy_and_motion": "N 99%"}, {"frequency_cm-1": 798, "symmetry": "E", "area_percent_of_strongest": "<1", "kinetic_energy_and_motion": "N 79%, P 21%; stretches P–N"}, {"frequency_cm-1": 878, "symmetry": "T2", "area_percent_of_strongest": "<1", "kinetic_energy_and_motion": "P 55%, N 45%; stretches P–N"}, {"frequency_cm-1": 934, "symmetry": "T2", "area_percent_of_strongest": 6, "kinetic_energy_and_motion": "N 58%, P 42%; stretches P–N"}, {"frequency_cm-1": 1028, "symmetry": "T2", "area_percent_of_strongest": "<1", "kinetic_energy_and_motion": "N 83%, P 17%; stretches P–N"}, {"frequency_cm-1": 1103, "symmetry": "E", "area_percent_of_strongest": "<1", "kinetic_energy_and_motion": "N 88%; stretches P–N"}], "optical_modes_by_where_symmetry_allows_them": {"Raman": "3A1 + 5E", "Raman and infrared": "10T2", "neither Raman nor infrared": "2A2 + 7T1"}, "mean_electronic_permittivity": 4.14}, "structure": {"cell": {"a": 8.023}, "sites": [["Zn", "8c", 0.1483, 0.1483, 0.1483], ["P", "12d", 0.25, 0.5, 0], ["O", "2a", 0, 0, 0], ["N", "24g", 0.1374, 0.1374, 0.4015]], "relaxed_in": "r²SCAN", "starting_structure": "a calculated one from the Materials Project"}, "ground_state": {"method": "r²SCAN", "program": "dft", "energy_above_hull_meV_per_atom": 0, "magnetic_order": "none"}, "notes_on_the_results": {"notes": ["In the vibration at 761 cm⁻¹, with the largest move of an atom taken as 0.1 Å, the first-order changes of length include +0.05 Å for P–N (1.63 Å long) and −0.10 Å for Zn–N (2.03 Å long).", "Polar modes are given at their transverse frequencies, with only the Raman area that is scattered within about 15 cm⁻¹ of those. Their longitudinal and oblique waves scatter at other frequencies, up to 1156 cm⁻¹, and are left out of the lines, the total and the shares.", "A separate calculation of its harmonic spectrum, by frozen waves, found no imaginary mode at its own wavevectors."]}, "run_times": {"this_property": ["r²SCAN DFPT Γ-point phonons, permittivity and Born charges with their ground state (23 atoms, 32 k-points, further k-points of its own for the field's response): 49 s on 16 vCPUs (AMD EPYC).", "r²SCAN DFPT Raman tensors and χ⁽²⁾ with their ground state (23 atoms, 3×3×3 k-mesh, further k-points of its own for the field's response): 28 s on 16 vCPUs (AMD EPYC).", "Together these used 21 vCPU-minutes."]}}